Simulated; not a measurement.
{"fragment": "CH3C(O)CHC(CH2)O", "formula": "C5H6O2", "covered_by": "Si*, 18 in the cell, or 15.4 a nm²", "face": "CoSi(100)", "about": "Part of a network of reactions for the thermal atomic layer deposition of CoSi on itself. The slab was cut from the crystal at rev-vdW-DF2's lattice (a = 4.419 Å), and is 7.5 Å thick, with its lowest 50% of atoms held and Co and Si outermost. In rev-vdW-DF2 it had the lowest surface energy, by only 1 to 3%, of 29 endings of 6 low-index faces that aren't polar, each in its smallest cell, at chemical potentials midway between those of the film's equilibria with its two neighbouring solids. In rev-vdW-DF2's tests of this slab with Cl, CO and an adatom, a finer k-mesh than the energies' moved an energy of adsorption by up to 0.008 eV (0.5%), a wider cell (where the site was the same) by 0.005 eV (0.3%), and more held layers by 0.01 eV (0.7%), where the percentages are of those energies' mean size. The clean slab has no moment in rev-vdW-DF2, but r²SCAN+rVV10 has a magnetic state that is 20 meV an atom lower, which isn't used.", "method": "Plane-wave PAW DFT in our DFT code. rev-vdW-DF2 made the structures and vibrations, from starts that learned potentials proposed, and r²SCAN+rVV10, optB88-vdW and RPBE are single points on those structures. optB88-vdW is close kin to rev-vdW-DF2, so their agreement shows little. RPBE has no dispersion, so it binds large fragments too weakly, to the slab and to each other. A star marks what is adsorbed. Energies are electronic, with no zero-point energy unless they say so. PET-MAD ran with D3 dispersion. The slab is Co48Si48, with its lowest 48 atoms held, in a cell of 1.17 nm² by 27.5 Å, with a dipole correction. Its k-mesh is 2×2 shifted for structures and 3×3 for energies, which are extrapolated from a Gaussian smearing of 0.2 eV. Each energy had a search for lower electronic states. rev-vdW-DF2's also tested for a magnet, and the other methods have spin only where it found one. In a bond or a structure the slab's atoms are marked (s) and the layer's (l), and z is from the slab's highest atom under the layer alone. Atoms count as bonded within 1.22 times the sum of their covalent radii plus 0.1 Å, and hollows of different stacking aren't told apart. Wavenumbers are with the slab held still, so by the reduced mass the stretch of a bond to one of its atoms is too low, by up to about half where that atom is much the lighter. The layer is held still too, so the stretch of a heavy atom's bond to one of its light atoms can be several times too low. The layer serves as the surface. Its atoms stay near their places in the lowest arrangement found in which all touch the slab, and none of the slab's moves by over about 1.8 Å. Each energy is taken against that layer alone. Whatever the equation names is added to the whole layer. Whether such a layer would form, or last at a process's temperature, isn't tested here.", "the_layer_alone_in_rev-vdW-DF2": {"copies_by_their_bonds": {"Si to 1 Co and 1 Si": 10, "Si to 1 Co and 2 Si": 2, "Si to 2 Co and 2 Si": 2, "Si to 2 Co and 3 Si": 2, "Si to 2 Co and 1 Si": 1, "Si to 1 Co": 1}, "contacts_of_bonding_length_between_copies": {"Si–Si": 27}}, "known_errors": ["Against 9 binding energies of H, O and small molecules on Ru, Rh and Ir, derived from measurements, the mean absolute error was 0.33 eV (29% of the mean size) in rev-vdW-DF2, 0.49 (43%) in r²SCAN+rVV10, 0.33 (29%) in optB88-vdW and 0.29 (25%) in RPBE. In rev-vdW-DF2, all of them were too strong. RPBE's error is mostly that of NH₃ and two alkanes, which it binds too weakly or not at all. In rev-vdW-DF2, 7 differences between them of over 0.2 eV (0.61 on average) were 25% off, and 100% had the right sign. So rev-vdW-DF2 missed our pass mark (0.2 eV and 25%, with differences under 50% off and 85% right in sign). Trends between faces are barely tested. No measured case had a halogen, a precursor or a large ligand, or was on Mo or a compound.", "That check is of clean faces. Among spectators only two values were checked, water's binding among O on Ru and CO's barrier to burning among O on Rh (with 0.44 of a layer, against the measured 0.5), and the mean absolute error was 0.18 eV (20% of the mean size) in rev-vdW-DF2, 0.33 (37%) in r²SCAN+rVV10, 0.18 (21%) in optB88-vdW and 0.27 (30%) in RPBE. These are too few for a pass.", "A lower arrangement may exist. A fragment that is no step's reactant has seldom had such a start.", "Of 161 random states and tops on covered faces, a search twice as long from another seed found one lower by over 0.1 eV for 29 (18%), by 1.12 eV at most, and only a higher one for 25. It found one for 1 of the 2 that had none.", "In 14 random cases with no spin in the narrower cells, VASP's r²SCAN+rVV10 gave the saddles' heights over their two ends within 0.008 eV of this program's on average (1.0% of their mean size), and 0.04 eV at worst."], "search": "The learned potential PET-MAD relaxed 112 starts, and then 96 changes to the lowest. Another learned potential relaxed the lowest again, with more starts. DFT relaxed 5 of the proposed structures.", "reaction": "5 CH4(g) + 2 H2O(g) → CH3C(O)CHC(CH2)O* + 9 H2(g)", "its_energy_eV": {"covered": {"rev-vdW-DF2": 3.92, "r²SCAN+rVV10": 4.54, "optB88-vdW": 3.72, "RPBE": 6.12, "range": "2.40 eV, 52% of their mean size (0.82 eV without RPBE)", "signs": "agree"}, "clean": {"rev-vdW-DF2": 3.93, "r²SCAN+rVV10": 4.46, "optB88-vdW": 3.74, "RPBE": 6.19}}, "rise_from_the_clean_face_eV": {"rev-vdW-DF2": -0.01, "r²SCAN+rVV10": 0.08, "optB88-vdW": -0.02, "RPBE": -0.07, "range": "0.15 eV, of values near zero (0.10 eV without RPBE)", "signs": "differ, but only by RPBE's"}, "in_rev-vdW-DF2": {"bonded": "C to 1 Si (×2); O to 1 Si (×2)", "bonded_on_the_clean_face": "C to 1 Co (×2); O to 1 Si (×2)", "bonds_to_the_slab_Å": {"C1–Si(l)": [1.93], "O5–Si(l)": [1.71], "C8–Si(l)": [2.08], "O13–Si(l)": [1.7]}, "own_bonds_Å": {"C1–C4": 1.48, "C4–O5": 1.38, "C4–C6": 1.36, "C6–C8": 1.48, "C8–C9": 1.52, "C8–O13": 1.42}, "bader_charge_e": -2.54, "bader_charges_e": {"C1": -0.6, "C4": 0.48, "O5": -1.34, "C6": -0.06, "C8": 0.09, "C9": 0.04, "O13": -1.32}, "work_function_eV": {"the_layer_alone": 4.58, "with_it": 4.31}, "structure_Å": "C1 0.00 0.00 3.96; H2 -0.96 0.32 4.39; H3 0.83 0.48 4.49; C4 0.06 -1.47 4.00; O5 -1.13 -2.03 3.58; C6 1.07 -2.32 4.33; H7 0.78 -3.38 4.39; C8 2.54 -2.11 4.28; C9 3.37 -2.79 5.35; H10 4.44 -2.73 5.10; H11 3.08 -3.85 5.45; H12 3.21 -2.29 6.32; O13 2.91 -0.74 4.13; Si(l) 0.02 0.56 2.11; Si(l) -1.41 -2.23 1.90; Si(l) 2.69 -3.09 2.46; Si(l) 3.55 -0.20 2.66"}, "doubts": ["Some of these results are doubtful; see the notes after them."], "notes_on_the_results": {"doubts": ["CH3C(O)CHC(CH2)O* moves an atom of the slab or the layer by 1.04 Å, so it doesn't simply lie on the face as that was cut.", "In rev-vdW-DF2 1 of 5 starts of CH3C(O)CHC(CH2)O* didn't stay as they were. The lowest of those moved an atom of the surface by 1.7 Å, 0.01 eV below the given state, which may be short-lived."]}, "run_times": ["a search for a fragment's layers with the learned potential PET-MAD (120 atoms): 4,148 s on 16 vCPUs (AMD EPYC).", "anneals by molecular dynamics, and relaxations with a learned potential, and not DFT (114 atoms): 152 s on one shared H100.", "relaxations with a learned potential, and not DFT, 2 runs (114 to 127 atoms): 2 to 38 s each on one shared H100.", "rev-vdW-DF2 relaxation of a slab in our DFT code, 10 runs (114 to 127 atoms): 94 to 452 s each on 16 vCPUs (AMD EPYC, Intel Xeon).", "rev-vdW-DF2 single point on a slab in our DFT code, with a search for lower electronic states, 4 runs (114 to 127 atoms): 37 to 1,661 s each on 16 vCPUs (AMD EPYC, Intel Xeon).", "a search for a fragment's poses with the learned potential PET-MAD (127 atoms): 1,090 s on 16 vCPUs (Intel Xeon).", "r²SCAN+rVV10 single point on a slab in our DFT code, with a search for lower electronic states, 2 runs (114 to 127 atoms): 208 to 432 s each on 16 vCPUs (AMD EPYC, Intel Xeon).", "optB88-vdW single point on a slab in our DFT code, with a search for lower electronic states, 2 runs (114 to 127 atoms): 168 to 189 s each on 16 vCPUs (Intel Xeon).", "RPBE single point on a slab in our DFT code, with a search for lower electronic states, 2 runs (114 to 127 atoms): 49 to 107 s each on 16 vCPUs (AMD EPYC, Intel Xeon).", "rev-vdW-DF2 force constants of an adsorbate by finite differences in our DFT code, 3 runs (127 atoms): 704 to 1,888 s each on 16 vCPUs (AMD EPYC, Intel Xeon)."]}